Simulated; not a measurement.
{"formula": "SrMgIn6", "space_group": "Amm2", "property": "relaxed structure and formation energy", "method": {"name": "r²SCAN", "program": "dft", "known_error": "On alloys and other crystals with few anions or none in our tests, it missed measured formation enthalpies by 0.05 eV per atom and volumes by 1.5% on average. Its competing phases and elements may have used any of our builds. Put on one zero, their energies agreed within 0.13 meV per atom in nine of ten, but about one magnetic run in fifty ended in another state."}, "notes": ["The hull is built from a list of measured and predicted phases of these elements, in the same method. Most of those were relaxed by a learned potential and then loosely by DFT, which in a few left the potential's cell as it was.", "The states at the Fermi level are averaged over about 0.1 eV.", "A label such as In1 counts that element's sites, in the structure's order.", "The formation energy is relative to fcc Sr (ferromagnetic in r²SCAN, unlike the real metal; the moments lower that metal by about 8 meV per Sr atom), hcp Mg and tetragonal In.", "Our list of phases has no other structure of this formula, so none was compared."], "values": {"formation_energy_eV_per_atom": -0.209, "energy_above_hull_meV_per_atom": 85, "cohesive_energy_eV_per_atom": 2.45, "band_gap_eV": 0.0, "states_at_fermi_level_per_eV_per_atom": 0.48, "unenhanced_sommerfeld_coefficient_mJ_per_K2_per_mol_of_atoms": 1.12, "density_g_per_cm3": 6.01, "volume_Å3_per_atom": 27.66, "magnetic_order": "none", "dimensions_of_bonding": 3, "is_polar": true, "nearest_neighbours_Å": {"In–In": 2.98, "Mg–In": 3.01, "Sr–In": 3.39}, "neighbours": {"Sr": "12 In at 3.39 to 3.88 Å and 2 Mg at 3.79 Å", "Mg": "8 In (4 at 3.01, 2 at 3.10 and 2 at 3.48 Å) and 2 Sr at 3.79 Å", "In1": "6 In (2 at 3.09 and 4 at 3.19 Å), 2 Mg at 3.48 Å and 2 Sr at 3.88 Å", "In2": "6 In (4 at 3.07 and 2 at 3.17 Å) and 2 Sr at 3.39 Å", "In3": "2 Mg at 3.01 Å, 5 In (2 at 3.07, 1 at 3.09 and 2 at 3.23 Å) and 2 Sr at 3.63 and 3.68 Å", "In4": "6 In at 2.98 to 3.23 Å, 1 Mg at 3.10 Å and 2 Sr at 3.43 Å"}, "lowest_mixture_of_other_formulas": [{"formula": "SrIn4", "space_group": "I4/mmm", "share_of_atoms": 0.625, "formation_energy_eV_per_atom": -0.407, "structure_is_from": "the Materials Project"}, {"formula": "Mg2In5", "space_group": "P4/mbm", "share_of_atoms": 0.25, "formation_energy_eV_per_atom": -0.096, "structure_is_by_analogy": true}, {"formula": "Mg3In4", "space_group": "Cmmm", "share_of_atoms": 0.125, "formation_energy_eV_per_atom": -0.123, "structure_is_by_analogy": true}], "energy_above_that_mixture_meV_per_atom": 85}, "structure": {"cell": {"a": 4.645, "b": 7.65, "c": 12.452}, "sites": [["Sr", "2a", 0, 0, 0], ["Mg", "2b", 0.5, 0, 0.2405], ["In", "2a", 0, 0, 0.4489], ["In", "2b", 0.5, 0, 0.8013], ["In", "4d", 0, 0.2513, 0.7531], ["In", "4e", 0.5, 0.1945, 0.5768]], "relaxed_in": "r²SCAN", "before_relaxation": {"source": "a calculated one from the Alexandria database", "space_group": "Amm2", "cell": {"a": 4.967, "b": 7.636, "c": 11.624}, "sites": [["Sr", "2a", 0, 0, 0], ["Mg", "2b", 0.5, 0, 0.2603], ["In", "2a", 0, 0, 0.4475], ["In", "2b", 0.5, 0, 0.8036], ["In", "4d", 0, 0.2348, 0.7374], ["In", "4e", 0.5, 0.2054, 0.5507]]}}, "notes_on_the_results": {"notes": ["DFT reaches this structure both by itself and after a learned potential has taken the relaxation's first steps. No distortion of lower symmetry was looked for, except any that an order of spins or orbitals brings, so the crystal may be unstable against one.", "No moments survive from a start with parallel spins."]}, "run_times": {"relaxation_and_ground_state": ["The learned potential PET-MAD, first guess at the structure, which DFT may not use (8 atoms): 12 s on 4 vCPUs (AMD EPYC).", "r²SCAN single point, 5 runs (8 atoms): from 12 s (160 k-points, light settings) to 25 s (384 k-points) on 4 vCPUs (AMD EPYC), summing to 91 s.", "r²SCAN relaxation, 2 runs (8 atoms): 12 s (168 k-points, 6 steps) and 30 s (384 k-points, 8 steps) on 16 vCPUs (AMD EPYC).", "r²SCAN relaxation (8 atoms, 72 k-points, 5 steps): 19 s on 4 vCPUs (AMD EPYC).", "r²SCAN single point with band energies (8 atoms, 224 k-points, bands at 168 k-points): 12 s on 16 vCPUs (AMD EPYC).", "Together these used 23 vCPU-minutes."]}}